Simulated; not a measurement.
{"formula": "Y2Pt2Ge", "space_group": "C2/c", "property": "electric field gradients and quadrupole couplings", "method": {"name": "r²SCAN", "program": "dft", "known_error": "These runs use's own PAW data, which differ from the ground state's."}, "notes": ["The gradients are for atoms at rest. Vzz is the tensor's principal value of largest size. A coupling is the size of eQVzz/h, for the isotope's tabulated quadrupole moment Q (Stone, IAEA, INDC(NDS)-0833, 2021).", "Spin–orbit coupling is left out, which can move the gradients at and beside Pt. In our tests it moved some heavy elements' by next to nothing, and Bi's in Bi₂Se₃ by over half.", "We haven't compared a gradient at Pt with measurement, so the known error doesn't cover it."], "caution": "Some of these results are doubtful; see the notes after them.", "values": {"sites": {"Y": {"Vzz_1e21_V_per_m2": 4.38, "asymmetry": 0.92}, "Pt": {"Vzz_1e21_V_per_m2": 34.5, "asymmetry": 0.33, "Vzz_axis": "at 81° to its shortest bond (to Ge)"}, "Ge": {"Vzz_1e21_V_per_m2": 3.54, "asymmetry": 0.3, "isotope": "73Ge", "quadrupole_coupling_size_MHz": 16.8, "highest_NQR_line_MHz": 2.77}}}, "structure": {"cell": {"a": 9.709, "b": 5.586, "c": 7.784, "beta": 106.01}, "sites": [["Y", "8f", 0.153, 0.1328, 0.1532], ["Pt", "8f", 0.1295, 0.378, 0.4903], ["Ge", "4e", 0, 0.6892, 0.25]], "relaxed_in": "r²SCAN", "starting_structure": "a calculated one from the Alexandria database"}, "ground_state": {"method": "r²SCAN", "program": "dft", "energy_above_hull_meV_per_atom": 98, "magnetic_order": "none"}, "notes_on_the_results": {"notes": ["By Löwdin's projections in the DFT code, Pt's d orbitals hold 9.00 electrons, and dxy + dx²−y² − (dxz + dyz)/2 − dz² is −0.07, with z along the axis of Vzz. These counts move charge from anions to cations, so they compare only between sites with like neighbours, and to about 0.03 electron. A positive imbalance makes Vzz more positive, but uneven p orbitals, which aren't counted, often outweigh it.", "The gradient at Pt is what is left of large parts that cancel.", "At Y and Ge, a coarser mesh of k-points may change the gradient by up to a quarter, or by 0.04 × 10²¹ V/m² where it is small.", "Where the asymmetry is near 1, Vzz's sign and axis say little."]}, "run_times": {"this_property": ["r²SCAN single point with electric field gradients (10 atoms, 1,920 k-points): 35 s on 16 vCPUs (Intel Xeon).", "r²SCAN single point with electric field gradients on a coarser k-mesh as a check (10 atoms, 1,008 k-points): 2.9 min on 4 vCPUs (Intel Xeon).", "r²SCAN single point (10 atoms, 450 k-points): 31 s on 16 vCPUs (Intel Xeon).", "Together these used 29 vCPU-minutes."]}}